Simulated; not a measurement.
{"formula": "Cu3B7O13Cl", "space_group": "F-43c", "property": "piezoelectric response", "method": {"name": "r²SCAN, from the Berry phases and stresses of strained cells, the Born charges and the vibrations at Γ, at 0 K", "program": "dft", "known_error": "In our tests of r²SCAN on three crystals like wurtzite, d₃₃ was 2 to 20% from the measured one, and a soft crystal's coefficients, or those whose electrons' and atoms' parts largely cancel, can be much further off; none of those tests was on a magnet."}, "notes": ["The remaining notes are on the crystal's structure and ground state.", "r²SCAN can choose the wrong magnetic order, or give one to a crystal that really has none."], "caution": "The crystal's structure or ground state is in some doubt; see the notes after the results.", "values": {"largest_longitudinal_e_C_per_m2": null, "largest_longitudinal_d_pC_per_N": null, "largest_shear_d_pC_per_N": null, "size_of_hydrostatic_d_pC_per_N": null, "largest_longitudinal_g_mV_m_per_N": null, "largest_thickness_coupling_k2_percent": null, "largest_shear_thickness_coupling_k2_percent": null, "largest_clamped_film_e31f_C_per_m2": null, "largest_harvesting_figure_GPa": null, "e_C_per_m2": null, "d_pC_per_N": null}, "structure": {"cell": {"a": 11.924}, "sites": [["Cu", "24c", 0, 0.25, 0.25], ["B", "24d", 0.25, 0, 0], ["B", "32e", 0.0812, 0.0812, 0.0812], ["O", "8a", 0, 0, 0], ["O", "96h", 0.0172, 0.0995, 0.1804], ["Cl", "8b", 0.25, 0.25, 0.25]], "relaxed_in": "r²SCAN", "starting_structure": "a calculated one from the Materials Cloud three-dimensional crystals database, as copied in the data set Massive Atomic Diversity"}, "ground_state": {"method": "r²SCAN", "program": "dft", "energy_above_hull_meV_per_atom": 0, "magnetic_order": "antiferromagnetic"}, "notes_on_the_results": {"notes": ["No reliable coefficients were found. A vibration at Γ is imaginary, at 43i cm⁻¹, so in r²SCAN the crystal would distort, unless zero-point motion or heat holds it. The response to a strain is given only at a minimum. That vibration's kinetic energy is 65% Cu and 33% Cl. Moving the atoms along the vibration at 43i cm⁻¹ would lower the space group to R3c or Iba2, or further, depending on how its components are combined.", "The remaining notes are on the crystal's structure and ground state.", "Without a U, the gap in r²SCAN of a compound with moments on an open d shell can be several times too narrow."]}, "run_times": {"this_property": ["r²SCAN finite-difference Γ-point phonons with their ground state (48 atoms, 4×4×4 k-mesh, spin-polarised): 47 min on 16 vCPUs (AMD EPYC).", "r²SCAN single point with Berry-phase polarisation, 49 runs (48 atoms, 5×5×5 k-mesh, spin-polarised): 43 s to 3.2 min each on 16 vCPUs, summing to 92 min.", "HSE06 single point (48 atoms, 3×3×3 k-mesh, spin-polarised): 1.9 min on 16 vCPUs (AMD EPYC).", "HSE06 DFPT permittivity and Born charges with their ground state (48 atoms, 3×3×3 k-mesh, further k-points of its own for the field's response, spin-polarised): 11 min on 32 vCPUs (Intel Xeon).", "Together these used 44 vCPU-hours."]}}